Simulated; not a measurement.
{"formula": "Mg5Ni6In", "space_group": "Cmmm", "property": "Bader charges", "method": {"name": "r²SCAN, with Bader's analysis of the density", "program": "our DFT code", "known_error": "In our tests on over 100 crystals, our DFT code's and VASP's mean charges of an element differed by 0.01 e in the median, and by about 0.3 e at most, in perchlorates, where our DFT code's match a calculation with all the electrons."}, "notes": ["Sites are numbered by element in the order of the structure's list, and are given only where an element's atoms differ by 0.05 e or more.", "A Bader charge is not an oxidation state: in a salt it's usually smaller, and in an alloy it also counts how the atoms share the space.", "Our own script averages the atoms' charges, and gives any maximum of the density on a bond between two like atoms of a non-metal or metalloid to those atoms.", "Electrons between the atoms, as in an electride, count as an atom's unless the density has a maximum there."], "caution": "The crystal's structure or ground state is in some doubt; see the notes after the results.", "structure": {"cell": {"a": 4.289, "b": 12.874, "c": 6.069}, "sites": [["Mg", "2a", 0, 0, 0], ["Mg", "4i", 0, 0.3326, 0], ["Mg", "4j", 0, 0.3322, 0.5], ["Ni", "4l", 0, 0.5, 0.2466], ["Ni", "8n", 0, 0.1672, 0.2493], ["In", "2d", 0, 0, 0.5]], "relaxed_in": "r²SCAN", "starting_structure": "a calculated one from the Alexandria database"}, "values": {"mean_charges_e": {"Mg": 1.57, "Ni": -1.3, "In": -0.01}, "charges_of_unlike_sites_e": {"Ni1": -1.17, "Ni2": -1.37}, "mean_basin_volumes_Å3": {"Mg": 5.4, "Ni": 20.4, "In": 18.1}}, "ground_state": {"method": "r²SCAN", "program": "our DFT code", "energy_above_hull_meV_per_atom": 48, "magnetic_order": "ferromagnetic"}, "notes_on_the_results": {"notes": ["The remaining notes are on the crystal's structure and ground state.", "The crystal's relaxation began in space group P2/m with 12 atoms in the primitive cell, and ended within 0.03 Å of the higher symmetry of space group Cmmm.", "DFT often gives a metal weak moments that the real one lacks, so this one's may not be real."]}, "run_times": {"this_property": ["Our DFT code, r²SCAN single point with Bader charges (12 atoms, 576 k-points, spin-polarised): 64 s on 16 vCPUs (Intel Xeon)."]}}